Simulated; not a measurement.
{"material": "amorphous SiO₂/largely crystalline HfO₂ with an oxide layer of 75% P and 25% Li", "family": "dipole layers between amorphous silica and largely crystalline hafnia", "design": {"dopant": "Li", "codopant": "P", "share": 75}, "added_cations_1e14_per_cm2": {"Li": 1.81, "P": 5.44}, "method": "Learned potentials made this structure. NEP89 quenched the two films, and PET-MAD relaxed them, and then, with every mass set to 25 u, melted the middle of the stack at 5000 K, held it at 3200 K for 4.5 ps, cooled it to 1400 K in 9 ps and then to 100 K, and relaxed it. r²SCAN at 500 eV (PAW, Γ point, dipole correction) then relaxed it for up to 12 steps, towards 0.12 eV/Å. Atoms tagged 0 stayed where the potentials put them, and those tagged 2 moved as one body. The undoped stacks' and crystalline oxides' values were calculated beforehand in the DFT code, with the same PAW files. A threshold shift is the vacuum step of a blank, which is the same stack with a layer of HfO₂, less this stack's. In trials with P alone, no chain of bonds joined the silica to the hafnia in 3 of 16 cells. The shift of such a cell is that of two separate faces with the oxide between them, and not of a bonded gate stack.", "check_against_measurements": "This method missed its check: for six elements, differences between mean shifts were 0.32 V off, where 0.25 was allowed and predicting no change gives 0.44. That supports a large change's direction, and not its size. The other quantities are unchecked. No measured shift was compared for Li. No measured shift was compared for P.", "limits": "There is no silicon channel, gate metal or fixed charge, and the layer was put at the interface by hand. The potentials have no explicit long-range electrostatics. PET-MAD's energies favour large dipoles more than r²SCAN's do, so it probably exaggerates differences between layers. The slab's free faces can set its gap. The melt's height is fixed by an assumed volume for each oxide, which the added thickness mostly repeats.", "note": "This is one small glass. Its step scatters from glass to glass by 0.6 to 1.2 V, depending on the layer, so only the mean of many is a prediction. A state's shares are as the DFT code divides it among the atoms, and another division would give other shares.", "zero_of_the_shifts": "The blank only adds HfO₂ to HfO₂, which should shift nothing, yet its vacuum step lies 0.26 ± 0.05 V from that of the stack with no layer, for an unknown cause. So the zero of these shifts is unsure by about that much, and those from the blank were mostly more negative than the measured ones.", "threshold_shift_of_all_cells_V": {"mean": -0.681, "standard_error": 0.123, "cells": 127, "mean_from_the_stack_with_no_layer": -0.417}, "r2SCAN": {"vacuum_step_hafnia_less_silica_eV": -0.708, "slab_gap_eV": 4.515, "highest_filled_state_shares": {"Si": 0.0, "O": 0.95, "Hf": 0.04, "P": 0.0, "Li": 0.0}, "lowest_empty_state_shares": {"Si": 0.0, "O": 0.41, "Hf": 0.59, "P": 0.0, "Li": 0.0}, "threshold_shift_V": -0.559, "largest_force_left_eV_per_angstrom": 0.068, "dopants": {"Li": {"effective_coordination_number": 3.27, "oxygen_bond_angstrom": 1.955, "share_of_its_oxygens_on_Si": 0.0, "share_of_its_oxygens_on_Hf": 0.67}, "P": {"effective_coordination_number": 3.78, "oxygen_bond_angstrom": 1.54, "share_of_its_oxygens_on_Si": 0.29, "share_of_its_oxygens_on_Hf": 0.33}}, "Si_O_Si_bridges": 45, "oxygens_on_one_Si": 6, "O_O_bonds": 0}, "structure_from_the_learned_potentials": {"cell_angstrom": [10.5, 10.5, 30.0], "elements": "Si O Si O O O O O O Si O O Si O O O Si O O O Si O O O Si O O O O O Si O Si Si Si Si Si Si O O O O O Si Si O O O Si O O Si O Si Si O O Si O Si O O O O Si O O O O O Si O O O O Hf O O O O Hf O O Hf O Hf Hf O O O O O Hf O Hf O Hf O Hf Hf Hf O Hf O Hf O Hf O Hf O O Hf O O Hf O Hf O O O O O O Hf Hf Hf Hf O O O O Hf O O O O O O O O O Hf O O P O O P O O O O O P O Li Li O P O O O P O O P O O", "tags": "110101100111101110000000111110101111000111001001001010011001101110010001122221121222121211112112111212122211222112112211121112211222222211112212111111111111111111111111", "positions_angstrom": [[7.828, 2.902, 14.287], [6.859, 2.711, 13.09], [9.562, 9.841, 6.642], [9.971, 8.582, 12.124], [8.583, 8.67, 6.034], [9.732, 5.06, 18.185], [9.203, 3.662, 14.013], [3.155, 3.699, 8.198], [9.185, 4.072, 5.938], [5.013, 4.642, 10.687], [2.35, 0.671, 9.534], [0.158, 0.568, 11.061], [7.869, 8.192, 9.789], [2.905, 9.26, 7.93], [3.656, 9.488, 10.719], [5.512, 3.744, 9.428], [2.553, 9.589, 9.5], [1.441, 1.63, 7.633], [7.373, 2.01, 6.117], [2.531, 6.176, 7.647], [7.741, 3.559, 6.568], [5.068, 5.57, 7.927], [2.299, 7.861, 5.707], [6.284, 1.317, 8.388], [1.527, 1.4, 10.702], [1.298, 2.852, 9.986], [8.956, 9.401, 9.908], [6.105, 5.724, 11.18], [3.535, 9.607, 13.334], [8.574, 0.166, 7.659], [6.176, 7.237, 11.785], [7.752, 3.458, 8.224], [3.758, 8.028, 13.534], [6.677, 2.68, 9.176], [5.884, 2.262, 11.901], [3.725, 0.052, 11.997], [7.122, 0.737, 7.132], [2.515, 6.272, 6.03], [0.587, 4.054, 7.653], [2.532, 1.182, 11.977], [5.15, 0.831, 12.064], [3.686, 5.414, 10.104], [2.121, 0.061, 5.729], [1.067, 1.28, 6.064], [8.956, 7.287, 12.145], [4.037, 5.784, 5.553], [10.129, 0.573, 5.73], [1.158, 8.886, 10.027], [3.575, 5.255, 8.482], [0.416, 9.106, 7.154], [4.791, 3.468, 11.786], [7.108, 8.424, 6.733], [9.599, 6.093, 13.01], [5.492, 5.781, 6.367], [1.964, 9.177, 6.604], [6.473, 8.336, 10.612], [4.703, 7.498, 12.36], [1.657, 3.068, 8.369], [7.347, 8.009, 8.293], [9.943, 5.104, 14.214], [8.678, 6.956, 10.549], [6.373, 9.893, 6.574], [2.296, 7.207, 13.616], [1.089, 4.976, 14.046], [10.326, 9.486, 10.786], [0.985, 2.749, 5.355], [1.237, 5.369, 5.482], [6.99, 2.19, 10.689], [6.233, 7.219, 6.101], [6.572, 4.59, 6.041], [0.334, 4.105, 6.052], [7.463, 7.494, 12.771], [9.079, 9.67, 18.664], [2.389, 8.168, 22.824], [0.626, 3.235, 24.64], [4.138, 7.055, 23.111], [5.884, 5.648, 22.626], [0.796, 6.704, 21.041], [3.958, 1.525, 20.895], [7.642, 0.428, 24.576], [5.804, 0.069, 20.525], [4.134, 3.239, 24.638], [0.633, 0.426, 24.582], [4.132, 1.804, 23.113], [5.768, 1.509, 19.137], [0.638, 7.052, 23.118], [9.515, 5.704, 20.509], [7.63, 3.238, 24.636], [7.54, 1.55, 20.977], [9.473, 5.544, 15.701], [0.469, 9.619, 20.484], [0.844, 1.589, 20.891], [9.38, 4.387, 24.213], [4.099, 2.861, 17.136], [5.969, 5.396, 20.511], [2.376, 0.391, 22.628], [9.277, 0.239, 20.437], [2.439, 3.874, 18.985], [7.461, 2.688, 19.313], [2.38, 4.387, 24.213], [2.36, 10.496, 20.558], [5.882, 2.919, 22.818], [0.377, 8.657, 18.597], [4.131, 5.678, 24.579], [0.628, 1.801, 23.111], [4.144, 8.487, 24.64], [7.564, 8.096, 19.248], [2.411, 9.04, 19.041], [5.883, 4.388, 24.207], [7.638, 8.487, 24.637], [5.889, 8.171, 22.816], [4.13, 7.968, 19.388], [3.609, 5.249, 14.301], [9.381, 5.647, 22.632], [2.387, 5.423, 20.479], [5.914, 4.027, 18.867], [9.391, 9.64, 24.209], [9.392, 8.169, 22.824], [4.218, 4.284, 20.744], [0.982, 2.199, 17.102], [7.611, 9.535, 20.738], [0.643, 8.484, 24.645], [7.856, 4.357, 20.421], [4.209, 2.874, 19.288], [0.73, 2.784, 19.25], [7.633, 1.803, 23.107], [5.891, 9.637, 24.208], [7.563, 6.828, 20.956], [4.11, 9.455, 20.863], [5.886, 0.395, 22.626], [7.629, 5.68, 24.585], [7.638, 7.054, 23.112], [4.135, 0.428, 24.581], [2.379, 2.915, 22.828], [9.387, 0.394, 22.621], [2.374, 5.643, 22.63], [2.369, 1.183, 18.753], [7.932, 1.341, 14.978], [4.16, 6.789, 21.025], [9.492, 7.386, 19.47], [0.632, 5.676, 24.59], [2.39, 9.637, 24.213], [9.385, 1.965, 19.248], [9.38, 2.922, 22.819], [1.781, 0.927, 17.276], [0.98, 10.162, 17.178], [4.508, 7.534, 14.908], [7.007, 1.806, 16.158], [5.596, 1.131, 16.107], [3.052, 0.761, 16.331], [2.818, 6.491, 18.876], [7.983, 6.699, 17.393], [4.788, 5.662, 16.515], [4.131, 1.929, 15.955], [10.42, 7.321, 17.11], [6.312, 5.576, 17.516], [3.024, 5.43, 17.347], [7.681, 1.705, 17.463], [2.212, 5.934, 14.567], [0.481, 4.291, 20.5], [5.794, 9.223, 18.941], [6.95, 3.316, 15.669], [9.411, 6.17, 17.158], [6.119, 5.605, 14.297], [2.016, 6.238, 15.99], [4.917, 5.968, 15.055], [5.874, 6.741, 19.024], [3.981, 2.362, 14.578]]}, "structure_after_r2SCAN": {"cell_angstrom": [10.5, 10.5, 30.0], "elements": "Si O Si O O O O O O Si O O Si O O O Si O O O Si O O O Si O O O O O Si O Si Si Si Si Si Si O O O O O Si Si O O O Si O O Si O Si Si O O Si O Si O O O O Si O O O O O Si O O O O Hf O O O O Hf O O Hf O Hf Hf O O O O O Hf O Hf O Hf O Hf Hf Hf O Hf O Hf O Hf O Hf O O Hf O O Hf O Hf O O O O O O Hf Hf Hf Hf O O O O Hf O O O O O O O O O Hf O O P O O P O O O O O P O Li Li O P O O O P O O P O O", "tags": "110101100111101110000000111110101111000111001001001010011001101110010001122221121222121211112112111212122211222112112211121112211222222211112212111111111111111111111111", "positions_angstrom": [[8.014, 3.04, 14.319], [7.048, 2.671, 13.146], [9.562, 9.841, 6.642], [9.979, 8.695, 12.129], [8.583, 8.67, 6.034], [10.104, 5.067, 18.284], [9.338, 3.886, 14.022], [3.155, 3.699, 8.198], [9.185, 4.072, 5.938], [5.062, 4.648, 10.686], [2.396, 0.69, 9.529], [0.202, 0.612, 11.046], [7.927, 8.206, 9.78], [2.905, 9.26, 7.93], [3.723, 9.524, 10.719], [5.495, 3.706, 9.434], [2.601, 9.608, 9.51], [1.441, 1.63, 7.633], [7.373, 2.01, 6.117], [2.531, 6.176, 7.647], [7.741, 3.559, 6.568], [5.068, 5.57, 7.927], [2.299, 7.861, 5.707], [6.284, 1.317, 8.388], [1.588, 1.418, 10.711], [1.338, 2.866, 9.99], [9.019, 9.415, 9.856], [6.166, 5.755, 11.095], [3.714, 9.622, 13.352], [8.574, 0.166, 7.659], [6.241, 7.238, 11.764], [7.752, 3.458, 8.224], [3.958, 8.052, 13.619], [6.69, 2.674, 9.187], [6.014, 2.307, 11.966], [3.826, 0.074, 12.011], [7.122, 0.737, 7.132], [2.515, 6.272, 6.03], [0.587, 4.054, 7.653], [2.601, 1.177, 11.98], [5.231, 0.891, 12.08], [3.713, 5.396, 10.108], [2.121, 0.061, 5.729], [1.067, 1.28, 6.064], [9.03, 7.358, 12.178], [4.037, 5.784, 5.553], [10.129, 0.573, 5.73], [1.206, 8.917, 10.049], [3.575, 5.255, 8.482], [0.416, 9.106, 7.154], [4.939, 3.533, 11.859], [7.108, 8.424, 6.733], [9.778, 6.293, 13.126], [5.492, 5.781, 6.367], [1.964, 9.177, 6.604], [6.543, 8.366, 10.619], [4.766, 7.47, 12.362], [1.657, 3.068, 8.369], [7.347, 8.009, 8.293], [10.138, 5.279, 14.314], [8.757, 6.998, 10.577], [6.373, 9.893, 6.574], [2.499, 7.282, 13.889], [1.286, 5.096, 14.164], [10.364, 9.536, 10.773], [0.985, 2.749, 5.355], [1.237, 5.369, 5.482], [7.062, 2.235, 10.7], [6.233, 7.219, 6.101], [6.572, 4.59, 6.041], [0.334, 4.105, 6.052], [7.515, 7.492, 12.766], [9.653, 9.623, 18.951], [2.994, 8.094, 23.116], [1.231, 3.16, 24.931], [4.743, 6.98, 23.403], [6.488, 5.573, 22.917], [1.392, 6.635, 21.319], [4.586, 1.444, 21.173], [8.247, 0.353, 24.868], [6.396, 0.035, 20.811], [4.739, 3.164, 24.93], [1.237, 0.351, 24.874], [4.737, 1.729, 23.405], [6.415, 1.465, 19.392], [1.243, 6.977, 23.41], [10.074, 5.666, 20.806], [8.235, 3.163, 24.927], [8.141, 1.508, 21.255], [9.767, 5.718, 15.824], [1.044, 9.579, 20.76], [1.458, 1.538, 21.186], [9.985, 4.313, 24.504], [4.622, 2.858, 17.421], [6.548, 5.342, 20.788], [2.981, 0.317, 22.92], [9.838, 0.179, 20.725], [3.031, 3.766, 19.334], [8.075, 2.67, 19.568], [2.985, 4.312, 24.505], [2.956, 10.412, 20.86], [6.487, 2.844, 23.11], [0.939, 8.594, 18.89], [4.735, 5.604, 24.871], [1.233, 1.726, 23.402], [4.749, 8.412, 24.931], [8.126, 8.056, 19.515], [2.978, 8.942, 19.363], [6.488, 4.314, 24.499], [8.242, 8.413, 24.929], [6.493, 8.097, 23.108], [4.715, 7.912, 19.696], [3.842, 5.283, 14.402], [9.986, 5.573, 22.924], [2.973, 5.35, 20.753], [6.49, 3.995, 19.138], [9.996, 9.565, 24.5], [9.996, 8.094, 23.116], [4.82, 4.211, 21.047], [1.594, 2.118, 17.41], [8.192, 9.483, 21.03], [1.248, 8.41, 24.937], [8.438, 4.305, 20.71], [4.82, 2.817, 19.582], [1.323, 2.677, 19.536], [8.238, 1.729, 23.398], [6.496, 9.562, 24.5], [8.135, 6.775, 21.232], [4.708, 9.389, 21.167], [6.49, 0.32, 22.917], [8.234, 5.605, 24.877], [8.243, 6.98, 23.404], [4.74, 0.353, 24.873], [2.984, 2.841, 23.119], [9.991, 0.32, 22.913], [2.979, 5.568, 22.921], [2.995, 1.076, 19.041], [8.345, 1.541, 15.077], [4.741, 6.718, 21.314], [10.059, 7.329, 19.751], [1.237, 5.602, 24.882], [2.994, 9.562, 24.505], [9.967, 1.877, 19.498], [9.985, 2.847, 23.111], [2.39, 0.844, 17.575], [1.596, 10.08, 17.467], [4.844, 7.553, 14.91], [7.496, 1.982, 16.316], [6.15, 1.181, 16.383], [3.655, 0.705, 16.62], [3.436, 6.391, 19.141], [8.44, 6.846, 17.631], [5.206, 5.718, 16.554], [4.663, 1.928, 16.239], [10.888, 7.346, 17.34], [6.711, 5.623, 17.699], [3.511, 5.408, 17.536], [8.264, 2.004, 17.572], [2.458, 5.951, 14.762], [1.0, 4.257, 20.657], [6.365, 9.182, 19.238], [7.228, 3.44, 15.756], [9.83, 6.24, 17.341], [6.339, 5.55, 14.236], [2.339, 6.113, 16.214], [5.215, 5.974, 15.078], [6.43, 6.686, 19.298], [4.462, 2.362, 14.866]]}, "run_times": ["melt and quench of 2 cells with the learned potential PET-MAD, 64 runs (168 atoms): 2,181 to 4,657 s each on 4 vCPUs (AMD EPYC, Intel Xeon).", "r²SCAN relaxation, 128 runs (168 atoms): 106 to 568 s each on 16 vCPUs (AMD EPYC, Intel Xeon).", "HSE06 single point, 4 runs (168 atoms): 390 to 736 s each on 16 vCPUs (AMD EPYC, Intel Xeon)."]}